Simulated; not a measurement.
{"subject": "Segregation of W in place of Ni to the Σ5 (210)[001] symmetric tilt boundary of NiSi2 (fluorite)", "series": ["Guests in place of Ni at the Σ5 (210)[001] symmetric tilt boundary of NiSi2 (fluorite), in which the guest changes", "W in place of Ni at the grain boundaries of NiSi2 (fluorite), in which the boundary changes"], "method": "Plane-wave PAW r²SCAN, at a cutoff of 480 eV, with no spin–orbit coupling, zero-point energy or entropy. The periodic cell has 252 sites and one guest for every 1.30 nm² of the boundary, 10.8 Å from its images. Its size is fixed, and its second boundary, whose atoms are held, is 12.9 Å away. The learned potential PET-MAD proposed forms at the boundary from 66 starts. r²SCAN relaxed 7 of those forms, mostly the likeliest to be lowest. The perfect crystal, in a cell of 96 sites, was searched likewise. Throughout, the perfect crystal included, the guest replaces one Ni atom. It may prefer another sort of site, which isn't compared here. A guest beside a vacancy wasn't tried, and a large one may lie lower there. Relaxations ran to 0.015 eV/Å, looser than the program's default, on 3 k-points with a Gaussian smearing of 0.25 eV. Each energy is a single point on 19 k-points, at a smearing of 0.15 eV, with a search for lower electronic states, extrapolated to no smearing. In those the program solves a few k-points and interpolates to the rest, which isn't its default, and the search's trials take a coarser mesh. The other cells' meshes are about as dense. The other methods are such single points on r²SCAN's lowest structures, scaled to their own volume of NiSi2: PBEsol (360 eV, lengths × 1.0007) and RPBE (360 eV, lengths × 1.0174). Neighbours are an element's atoms up to 1.25 times as far as its nearest. A segregation energy is a form's energy less that of the guest's lowest form in the perfect crystal, so a negative one means that the boundary binds it. Whether the guest would dissolve or precipitate isn't tested.", "known_errors": "In our tests on 6 cases in conducting compounds, twice the area moved the lowest segregation energy by 0.03 eV on average (3% of the mean size, and at most 0.05 eV), and the change in the work of separation by 0.02 eV on average (2% of the mean size, and at most 0.03 eV). Harder searches on other potentials found a form over 0.05 eV lower, in the bulk or at the boundary, in 1 of 20 random cases, and on the faces in 1 of 20. The wider cells were of NiAl, RuAl and TiN, the searches were in those, ZrN and TaN, and neither had a silicide or an antisite. ", "lab_check": "Too few measurements could be compared to pass or fail our segregation energies in conducting compounds. Against the only one, a loosely measured free energy in NiAl, r²SCAN bound the guest too strongly, by 438% of the measured size.", "clean_boundary": {"method": "r²SCAN", "crystal": "fluorite", "sigma": 5, "disorientation_deg": 36.87, "energy_J_m2": 0.953, "excess_volume_A": 0.22, "roomiest_hole_radius_A": 2.45, "roomiest_hole_radius_in_the_bulk_A": 2.33, "repeat_in_coincidence_cells": 2, "found_by": "A search of 6,243 trials on interatomic potentials, ranked by the learned PET-MAD, varied the grains' slide, the boundary's number of atoms and its repeat, at the crystal's composition. r²SCAN relaxed the lowest candidates, and this is the lowest of those that ended soundly, or the simplest that ties with it. Another form lies within 3% of its energy."}, "in_the_perfect_crystal": [{"form": "in place of Ni", "r²SCAN": {"site_without_the_guest": {"neighbours": "8 Si at a mean 2.33 Å", "Voronoi_volume_A3": 11.0}, "guest_to_neighbours_A": {"Si": [2.44, 2.44, 2.44, 2.44, 2.44, 2.44, 2.44, 2.44]}, "guest_Voronoi_volume_A3": 12.5, "largest_move_of_the_host_A": 0.1, "guest_Bader_charge_e": -0.32}}], "at_the_boundary": [{"form": "in place of Ni, 0.4 Å from the plane (the roomiest site)", "such_places_per_nm2": 1.54, "r²SCAN": {"site_without_the_guest": {"neighbours": "9 Si at a mean 2.49 Å", "Voronoi_volume_A3": 12.9}, "guest_to_neighbours_A": {"Si": [2.45, 2.47, 2.51, 2.53, 2.58, 2.61, 2.62, 2.62, 2.64]}, "guest_Voronoi_volume_A3": 14.0, "largest_move_of_the_host_A": 0.24, "guest_Bader_charge_e": 0.07, "segregation_energy_eV": -1.72}}, {"form": "in place of Ni, on the plane", "such_places_per_nm2": 1.54, "r²SCAN": {"site_without_the_guest": {"neighbours": "8 Si at a mean 2.45 Å and 1 Ni at a mean 2.59 Å", "Voronoi_volume_A3": 12.6}, "guest_to_neighbours_A": {"Si": [2.47, 2.48, 2.49, 2.52, 2.55, 2.59, 2.62, 2.63, 2.72], "Ni": [2.72]}, "guest_Voronoi_volume_A3": 13.4, "largest_move_of_the_host_A": 0.57, "guest_Bader_charge_e": 0.11, "segregation_energy_eV": -1.2}}, {"form": "in place of Ni, 1.9 Å from the plane", "such_places_per_nm2": 1.54, "r²SCAN": {"site_without_the_guest": {"neighbours": "8 Si at a mean 2.35 Å", "Voronoi_volume_A3": 11.2}, "guest_off_that_site_A": 0.37, "guest_to_neighbours_A": {"Si": [2.41, 2.41, 2.49, 2.49, 2.5, 2.52, 2.52, 2.54], "Ni": [2.98]}, "guest_Voronoi_volume_A3": 13.1, "largest_move_of_the_host_A": 0.41, "guest_Bader_charge_e": -0.08, "segregation_energy_eV": -0.5}}, {"form": "in place of Ni, 1.8 Å from the plane", "such_places_per_nm2": 1.54, "r²SCAN": {"site_without_the_guest": {"neighbours": "7 Si at a mean 2.29 Å", "Voronoi_volume_A3": 11.6}, "guest_off_that_site_A": 0.69, "guest_to_neighbours_A": {"Si": [2.4, 2.41, 2.48, 2.48, 2.51, 2.55, 2.6], "Ni": [3.05, 3.09, 3.79]}, "guest_Voronoi_volume_A3": 14.7, "largest_move_of_the_host_A": 1.02, "guest_Bader_charge_e": 0.06, "segregation_energy_eV": -0.21}}, {"form": "in place of Ni, 3.0 Å from the plane", "such_places_per_nm2": 1.54, "r²SCAN": {"site_without_the_guest": {"neighbours": "8 Si at a mean 2.35 Å", "Voronoi_volume_A3": 11.4}, "guest_to_neighbours_A": {"Si": [2.44, 2.44, 2.44, 2.46, 2.49, 2.5, 2.5, 2.51]}, "guest_Voronoi_volume_A3": 13.3, "largest_move_of_the_host_A": 0.34, "guest_Bader_charge_e": -0.15, "segregation_energy_eV": 0.06}}, {"form": "in place of Ni, 1.6 Å from the plane", "such_places_per_nm2": 1.54, "r²SCAN": {"site_without_the_guest": {"neighbours": "7 Si at a mean 2.29 Å", "Voronoi_volume_A3": 11.7}, "guest_off_that_site_A": 0.57, "guest_to_neighbours_A": {"Si": [2.43, 2.44, 2.48, 2.48, 2.52, 2.55, 2.55, 2.69], "Ni": [2.96, 3.33]}, "guest_Voronoi_volume_A3": 13.6, "largest_move_of_the_host_A": 0.76, "guest_Bader_charge_e": 0.02, "segregation_energy_eV": 0.12}}, {"form": "in place of Ni, 3.2 Å from the plane (the tightest site)", "such_places_per_nm2": 1.54, "r²SCAN": {"site_without_the_guest": {"neighbours": "7 Si at a mean 2.29 Å and 1 Ni at a mean 2.43 Å", "Voronoi_volume_A3": 10.7}, "guest_off_that_site_A": 0.32, "guest_to_neighbours_A": {"Si": [2.41, 2.42, 2.42, 2.43, 2.46, 2.5, 2.53], "Ni": [2.54]}, "guest_Voronoi_volume_A3": 13.3, "largest_move_of_the_host_A": 0.49, "guest_Bader_charge_e": 0.01, "segregation_energy_eV": 0.69}}], "lowest_form": {"segregation_energy_eV": {"r²SCAN": -1.72, "PBEsol": -1.6, "RPBE": -1.46}, "agreement": "The methods agree on the sign. In r²SCAN, PBEsol and RPBE the boundary binds the guest. They span 0.26 eV, or 15% of the largest."}, "cohesion": {"method": "The cell is parted at the weakest cut that was found for the clean boundary (others may be as weak) by 13 Å of vacuum, with a dipole correction, and relaxed. The change in the work of separation is the guest's energy on the faces less that in its lowest form at the boundary (Rice and Wang's measure), so a positive one strengthens it and a negative one embrittles it. This is ideal brittle parting, with no plasticity, and it matters only as far as the guest gathers there. r²SCAN relaxed 6 of the potential's forms on the faces.", "lab_check": "Too few measurements could be compared to pass or fail our changes to cohesion in conducting compounds. r²SCAN had the right sign for 0 of 2 guests that mechanical tests find to strengthen NiAl's boundaries, or for 2 of 2 with the guest left where the cut finds it. No other compound was checked.", "with_the_guest_in_its_lowest_form_on_or_just_under_either_face": {"form": "2.5 Å beneath the outermost plane of a face that ends in Si, with one Ni site left empty 2.1 Å away", "r²SCAN": {"site_without_the_guest": {"neighbours": "6 Si at a mean 2.33 Å"}, "guest_off_that_site_A": 2.14, "guest_to_neighbours_A": {"Si": [2.43, 2.43, 2.53, 2.58, 2.61, 2.67, 2.68, 2.7], "Ni": [2.74, 2.78, 2.78, 2.82, 2.95]}, "guest_Voronoi_volume_A3": 13.6, "largest_move_of_the_host_A": 1.36, "guest_Bader_charge_e": 0.3, "change_in_work_function_eV": -0.02, "segregation_energy_eV": -0.82}, "change_in_work_of_separation_eV_per_guest": {"r²SCAN": 0.9, "PBEsol": 0.5, "RPBE": 0.45}, "at_this_coverage": {"r²SCAN": {"J_m2": 0.11, "percent_of_the_clean_work": 5.2}}, "agreement": "The methods agree on the sign. In r²SCAN, PBEsol and RPBE it raises the work of separation of the boundary. They span 0.45 eV, or 50% of the largest."}, "with_the_guest_left_where_that_cut_finds_it": {"form": "in place of Ni, 0.4 Å beneath the outermost plane of a face that ends in Si, though open to the vacuum", "r²SCAN": {"site_without_the_guest": {"neighbours": "6 Si at a mean 2.33 Å"}, "guest_off_that_site_A": 0.35, "guest_to_neighbours_A": {"Si": [2.43, 2.46, 2.47, 2.48, 2.5, 2.59]}, "largest_move_of_the_host_A": 0.4, "guest_Bader_charge_e": 0.12, "change_in_work_function_eV": -0.14, "segregation_energy_eV": -0.42}, "change_in_work_of_separation_eV_per_guest": {"r²SCAN": 1.3, "PBEsol": 1.24, "RPBE": 1.14}, "at_this_coverage": {"r²SCAN": {"J_m2": 0.16, "percent_of_the_clean_work": 7.5}}, "agreement": "The methods agree on the sign. In r²SCAN, PBEsol and RPBE it raises the work of this parting, which isn't the easiest. They span 0.16 eV, or 12% of the largest."}}, "structure": {"about": "The lowest form at the boundary, relaxed in r²SCAN, in Å, from the guest outwards. The boundary is normal to z.", "cell": [[10.772, 0.0, 0.0], [5.386, 12.044, 0.0], [0.0, 0.0, 25.739]], "atoms": "W 0.00 0.00 0.00; Si -1.53 1.92 -0.05; Si 1.37 2.05 0.08; Si -1.35 -1.82 1.08; Si 1.07 -1.89 -1.29; Si 1.22 0.50 -2.21; Si 1.27 0.53 2.22; Si 1.51 -1.85 1.08; Si -1.42 0.38 -2.17; Si -1.43 0.54 2.15; Si -2.89 -2.15 -0.74; Ni 2.60 2.29 -1.86; Ni 2.79 2.25 1.83; Ni -2.81 2.23 -1.87; Ni -0.04 -3.70 1.70; Ni -2.84 2.40 1.75; Ni 2.62 -1.33 -2.88; Ni 2.54 -1.27 3.02; Ni -0.13 1.15 4.02; Ni -2.83 -1.26 2.81; Ni -0.10 1.05 -4.08; Ni -2.81 -1.38 -2.85; Ni 0.00 -3.88 -1.84; Si -1.48 -4.09 -0.12; Si 1.40 -4.14 -0.06; Si 3.96 1.91 -0.08; Si -1.17 4.13 1.05; Ni 1.26 4.15 1.13; Ni 3.97 -1.84 1.14; Si 4.00 0.32 2.10; Si 1.42 4.19 -1.13; Si 3.98 0.47 -2.21; Si 4.05 -1.83 -1.12; Si -4.20 1.93 -0.10; Si 1.26 2.97 3.38; Si -1.73 4.16 -1.27; Si -4.17 0.53 2.11; Si 1.23 2.90 -3.51; Si -4.17 0.36 -2.17; Si -1.44 2.84 -3.54; Si -1.45 -3.05 3.42; Si 1.22 -3.06 3.51; Si -1.49 2.95 3.52; Si 1.20 -0.62 4.68; Si 1.25 -0.72 -4.65; Si -4.41 -1.77 1.07; Si -1.49 -0.62 4.60; Si -1.43 -3.15 -3.44; Si -1.46 -0.75 -4.60; Si 1.26 -3.15 -3.56; Ni 5.27 0.00 -0.14; Ni -0.12 4.68 -2.84; Ni -0.18 4.75 3.00; Si 3.68 4.27 1.11; Ni -0.17 -2.42 5.27; Si -4.14 -4.13 -0.10; Ni -0.09 -2.51 -5.33; Si 3.97 -3.04 3.39; Si -1.48 -5.48 2.09; Si 3.97 2.93 -3.51; Si 1.31 -5.52 2.15; Si 4.00 2.98 3.53; Si 3.94 -0.63 4.68; Si 3.94 -3.11 -3.56; Si 3.94 -0.71 -4.68; Si 1.23 1.80 5.80; Si 1.26 1.71 -5.84; Si -4.13 -3.07 3.49; Si -1.48 -5.66 -2.16; Si -4.13 -0.74 -4.62; Si -4.13 -0.66 4.63; Si -1.48 1.78 5.81; Si 1.35 -5.71 -2.16; Si -1.44 1.68 -5.86; Si -4.18 -3.12 -3.48; Ni -2.62 5.89 0.21; Si 5.17 3.91 -0.73; Ni 2.59 6.02 -0.12; Ni 5.32 1.10 3.96; Ni 5.28 1.04 -4.05; Ni 2.58 -4.88 3.99; Ni -5.37 -3.82 1.78; Ni -2.78 -4.90 3.92; Ni 2.59 3.54 -5.32; Ni 2.60 3.60 5.28; Ni 2.60 -4.97 -4.08; Ni 2.58 -0.09 -6.46; Ni 2.58 0.01 6.46; Ni -2.81 -4.96 -4.01; Ni -2.78 3.51 -5.34; Ni -2.79 -0.11 -6.42; Ni -2.81 -0.02 6.43; Ni -5.59 -3.82 -1.84; Ni -2.86 3.61 5.30; Si 1.23 5.31 -4.65; Si -1.43 5.30 -4.66; Si 3.94 1.76 5.79; Si 3.93 1.71 -5.82; Si 1.24 5.40 4.66; Si -4.11 -5.58 -2.19; Si 1.21 -4.24 5.79; Si -1.49 5.40 4.69; Si -4.09 -5.71 2.07; Si -1.49 -4.26 5.78; Si -4.16 1.75 5.80; Si -4.14 1.69 -5.83; Si 1.22 -1.78 7.03; Si -1.46 -4.32 -5.81; Si 1.25 -4.34 -5.85; Si -1.48 -1.80 7.05; Si 1.25 -1.88 -7.09; Si -1.45 -1.89 -7.09; Ni 5.31 4.68 -2.84; Ni 5.26 4.81 2.82; Ni -0.13 2.41 7.56; Ni -0.05 2.33 -7.61; Si -6.88 -4.00 0.06; Ni -5.48 -2.43 5.29; Si 6.61 2.89 -3.51; Si 6.60 3.00 3.48; Si 6.73 4.27 1.06; Ni -5.48 -2.49 -5.35; Si 3.95 5.30 -4.60; Si 3.94 5.39 4.63; Si 3.92 -1.80 7.06; Si -4.13 -4.26 5.77; Si 1.24 4.22 7.07; Si 1.26 4.17 -7.10; Si -1.42 0.53 -8.19; Si 3.95 -1.85 -7.10; Si -1.44 4.14 -7.09; Si -4.13 -4.32 -5.81; Si -1.47 4.24 7.04; Si -1.47 0.62 8.21; Si 1.23 0.66 8.25; Si 1.26 0.53 -8.26; Si -4.16 -1.81 7.08; Si -4.16 -1.85 -7.11; Ni 2.55 -3.61 7.54; Ni -0.09 5.93 -6.45; Ni -2.81 -3.65 7.56; Ni 2.64 -3.70 -7.60; Ni -0.12 -1.14 8.82; Ni -2.81 -3.69 -7.61; Ni -0.09 -1.24 -8.90; Si -6.82 -5.53 2.22; Si 3.91 4.17 -7.11; Si 3.92 4.21 7.08; Si 3.91 0.55 -8.26; Si -6.92 -5.59 -2.20; Si 3.90 0.63 8.29; Si -4.16 0.53 -8.22; Si -4.15 0.60 8.22; Ni 5.26 2.37 7.56; Ni 5.26 2.33 -7.61; Si 6.63 5.28 -4.64; Si 6.60 5.41 4.63; Si 1.21 -2.97 9.33; Si 1.21 -5.40 8.22; Si -6.85 -4.23 5.79; Si -1.45 -3.01 9.34; Si -1.44 2.97 -9.36; Si 1.26 -3.06 -9.36; Si -1.49 3.05 9.33; Si 1.27 -5.50 -8.19; Si -6.81 -4.32 -5.84; Si -1.46 -5.42 8.23; Si 1.23 2.96 -9.45; Si 1.20 3.04 9.43; Si -1.46 -5.49 -8.22; Si -1.48 -3.08 -9.49; Ni 5.27 5.91 -6.42; Ni 5.26 6.01 6.43; Ni -2.73 1.17 -9.87; Ni -5.49 -6.01 6.45; Ni 2.57 4.86 8.87; Ni 2.55 1.26 10.05; Ni -2.81 4.88 8.82; Ni 2.59 1.16 -10.07; Ni 2.55 4.82 -8.95; Ni -2.79 4.79 -8.89; Ni -2.81 1.22 10.02; Ni -5.51 -1.16 8.86; Si 6.59 4.23 7.06; Si 6.62 4.14 -7.10; Ni -5.54 -1.20 -8.95; Si 3.89 2.98 -9.40; Si 3.89 -2.98 9.42; Si 3.93 3.01 9.43; Si 3.92 -3.06 -9.45; Si -4.18 -3.04 -9.40; Si -4.15 -3.02 9.42; Si -4.18 -5.39 8.28; Si -4.17 -5.47 -8.26; Si -1.47 -0.60 -10.67; Si 1.15 -0.43 10.73; Si -1.37 -0.54 10.70; Si 1.18 -0.60 -10.73; Ni -0.04 -4.85 -9.87; Ni -0.12 -4.80 10.03; Si 3.94 -0.47 10.72; Si -4.20 -0.57 10.67; Si 3.95 -0.62 -10.79; Ni 2.48 -2.30 11.05; Si -4.21 -0.43 -10.80; Ni -2.71 -2.31 11.04; Ni -0.22 3.73 11.05; Ni -2.92 -2.31 -11.10; Ni 2.53 -2.44 -11.17; Ni -0.17 3.58 -11.17; Si -1.27 1.75 11.63; Si 6.64 3.01 9.34; Si 6.60 2.94 -9.49; Si -6.84 -5.36 8.25; Si 1.08 1.68 -11.82; Si -6.81 -5.49 -8.26; Si -1.73 1.77 -11.80; Si -1.51 5.42 -10.73; Si 1.26 5.40 -10.78; Si 1.25 5.55 10.72; Si -1.55 5.60 10.73; Ni -5.54 -4.76 10.05; Ni -5.49 -4.86 -10.07; Si 1.43 -4.27 11.63; Ni -4.19 1.74 -11.73; Ni -1.49 -4.28 -11.73; Si 0.97 -4.25 -11.80; Si 3.88 5.45 10.67; Si 2.65 2.02 12.16; Si -1.62 -4.30 11.74; Si -4.31 1.72 11.74; Si 4.21 1.67 -11.79; Ni -0.26 0.01 -12.68; Si 3.87 5.59 -10.80; Ni 5.16 3.71 -11.10; Ni 5.37 3.71 11.04; Si 1.07 -1.95 12.82; Si -1.39 -2.14 -12.81; Si -3.87 -4.35 -11.79; Si 1.27 4.00 12.75; Si 3.96 -2.02 12.75; Si -1.62 4.07 12.82; Si -4.18 -2.01 12.77; Si 6.61 5.43 -10.67; Si 6.71 5.49 10.70; Ni 5.28 -0.10 12.74; Si -5.42 -4.01 12.16; Si 3.90 4.01 12.77; Ni 2.43 -6.01 -12.68; Ni 2.59 5.92 12.74; Si -6.99 -4.34 -11.82; Si 6.69 3.88 -12.81"}, "run_times": ["relaxations with the learned potential PET-MAD, which propose the guest's sites, 3 runs (96 to 252 atoms): 70 to 1,385 s each on 16 vCPUs (AMD EPYC, Intel Xeon).", "r²SCAN relaxation, 3 runs (96 atoms): 52 to 250 s each on 8 vCPUs (AMD EPYC, Intel Xeon).", "r²SCAN single point, with a search for lower electronic states, in the DFT code, 2 runs (96 atoms): 416 to 488 s each on 8 vCPUs (AMD EPYC, Intel Xeon).", "PBEsol stresses of the perfect crystal, for its lattice, in the DFT code (3 atoms): 6 s on 16 vCPUs (AMD EPYC).", "PBEsol single point, with a search for lower electronic states, in the DFT code, 2 runs (96 atoms): 155 to 178 s each on 8 vCPUs (AMD EPYC, Intel Xeon).", "RPBE stresses of the perfect crystal, for its lattice, in the DFT code (3 atoms): 6 s on 16 vCPUs (AMD EPYC).", "RPBE single point, with a search for lower electronic states, in the DFT code, 2 runs (96 atoms): 171 to 210 s each on 8 vCPUs (AMD EPYC).", "r²SCAN relaxation, 2 runs (252 atoms): 16 to 18 s each on one H200.", "r²SCAN relaxation, 11 runs (252 atoms): 212 to 605 s each on 16 vCPUs (AMD EPYC, AMD EPYC 9755, Intel Xeon, Intel Xeon 6975P-C, Intel Xeon Platinum 8488C).", "r²SCAN single point, with a search for lower electronic states, in the DFT code, 2 runs (252 atoms): 54 to 87 s each on one H200.", "r²SCAN relaxation, 11 runs (252 atoms): 15 to 21 s each on one H100.", "r²SCAN single point, with a search for lower electronic states, in the DFT code, 10 runs (252 atoms): 58 to 91 s each on one H100.", "PBEsol single point, with a search for lower electronic states, in the DFT code, 3 runs (252 atoms): 31 to 50 s each on one H100.", "PBEsol single point, with a search for lower electronic states, in the DFT code, 2 runs (252 atoms): 28 to 39 s each on one H200.", "RPBE single point, with a search for lower electronic states, in the DFT code, 4 runs (252 atoms): 31 to 43 s each on one H100.", "RPBE single point, with a search for lower electronic states, in the DFT code (252 atoms): 37 s on one H200."]}